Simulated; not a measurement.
{"formula": "LaPtSb", "space_group": "P6_3/mmc", "property": "band gap", "method": {"name": "HSE06, without phonons or spin–orbit coupling, but for the values that name the coupling", "program": "dft", "known_error": "In our tests HSE06 closed several narrow gaps, of up to 0.3 eV, and an optical one of 0.75 eV. A zero can also be false where the real crystal has a lower symmetry."}, "structure": {"cell": {"a": 4.573, "c": 8.338}, "sites": [["La", "2a", 0, 0, 0], ["Pt", "2c", "1/3", "2/3", 0.25], ["Sb", "2d", "1/3", "2/3", 0.75]], "relaxed_in": "r²SCAN+rVV10", "starting_structure": "a calculated one, made by putting other elements into a structure from the Materials Project or the Crystallography Open Database and relaxing it with the learned potential PET-OMat"}, "values": {"band_gap_eV": 0.0, "band_gap_with_spin_orbit_eV": 0.0}, "ground_state": {"method": "r²SCAN+rVV10", "program": "dft", "energy_above_hull_meV_per_atom": 0, "band_gap_eV": 0.0, "band_gap_with_spin_orbit_eV": 0.0, "magnetic_order": "none"}, "notes_on_the_results": {"notes": ["When HSE06 is made self-consistent with spin–orbit coupling, any gap is still under 0.05 eV."]}, "run_times": {"this_property": ["HSE06 single point with band energies (6 atoms, 144 k-points, bands at 5 k-points): 95 s on 16 vCPUs (AMD EPYC).", "HSE06+SOC single point with band energies (6 atoms, 144 k-points, bands at 1 k-point): 2.3 min on 16 vCPUs (AMD EPYC).", "Together these used 62 vCPU-minutes."]}}